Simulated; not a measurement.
{"formula": "Au2B2SeS3", "space_group": "C2", "property": "large polarons", "method": {"name": "r²SCAN, by Fröhlich's model and Feynman's solution of it, from the band masses, the Born charges and the vibrations at Γ", "program": "dft", "known_error": "In our tests on six simple semiconductors and halides, the electrons' coupling lay within 20% of the value that follows from measurements in five (listed by Devreese, arXiv:cond-mat/0004497) and was half of it in CuCl (whose measured phonon we took from memory), and holes, edges of d or f bands and compounds of Pb, Bi or Po weren't tested."}, "notes": ["Spin–orbit coupling is left out. Where an edge is made of the levels of Au or Se, other than s levels, it can change that carrier's mass severalfold, and the other values change with the mass.", "Masses are in electron masses, at the polar phonons' energy from each band edge, and α is the Fröhlich coupling. The model leaves out short-range forces, which can trap a carrier whatever its α.", "Here k is in the reciprocal vectors of the cell that is given.", "The remaining notes are on the crystal's structure and ground state.", "The gap in r²SCAN is typically 20 to 30% too narrow, by our tests.", "With spin–orbit coupling a gap in r²SCAN is usually too narrow, so it needn't be nearer the real one than the gap without."], "caution": "Some of these results are doubtful; see the notes after them.", "values": {"electron_frohlich_coupling": null, "electron_polaron_binding_meV": null, "electron_polaron_mass_m_e": null, "hole_frohlich_coupling": null, "hole_polaron_binding_meV": null, "hole_polaron_mass_m_e": null, "mean_longitudinal_polar_phonon_meV": null}, "structure": {"cell": {"a": 10.581, "b": 5.369, "c": 5.576, "beta": 122.32}, "sites": [["Au", "4c", 0.1214, 0, 0.8038], ["B", "4c", 0.1324, 0.5211, 0.3888], ["Se", "2a", 0, 0.7155, 0], ["S", "2b", 0, 0.3689, 0.5], ["S", "4c", 0.2295, 0.2528, 0.3184]], "relaxed_in": "r²SCAN", "starting_structure": "a guess, made by putting other elements into a known structure and scaling its cell"}, "ground_state": {"method": "r²SCAN", "program": "dft", "energy_above_hull_meV_per_atom": 252, "magnetic_order": "none"}, "notes_on_the_results": {"notes": ["A vibration at Γ is imaginary, at 24i cm⁻¹, so the crystal would distort. That vibration's kinetic energy is 73% Au, 13% Se and 11% S.", "ε∞ is 9.44. What follows is for the undistorted crystal, and leaves out any vibration that stays imaginary with the long wave's own field. By the others, 1/ε∞ − 1/ε₀, as a mean over directions, is 0.0253. The longitudinal polar modes that screen most lie between 7 and 81 meV. One mean stands for them only roughly. Of all this, only ε∞ counts as a value.", "Electrons, at Γ: the conductivity mass is 0.28, and α uses ⟨√m⟩² = 0.28. Summed over the polar modes, α is 0.32, and with a mean phonon of 30 meV the length √(ħ/2mω) is 21.1 Å. The polaron is bound by 9.6 meV, and its mass is 0.30. None of these numbers for the electrons counts as a value, since the crystal would distort.", "Holes, at a point near k = (0.77, 0, −0.34): the conductivity mass is 0.62, and α uses ⟨√m⟩² = 0.65. Summed over the polar modes, α is 0.48, and with a mean phonon of 30 meV the length √(ħ/2mω) is 14.0 Å. The polaron is bound by 14.5 meV, and its mass is 0.68. Another valley at a point near k = (1, 0.29, 0), 0.15 eV further from the gap, is left out. None of these numbers for the holes counts as a value, since the crystal would distort.", "The remaining notes are on the crystal's structure and ground state.", "The crystal's relaxation moved far from the starting structure.", "Started from a learned potential's guess instead, DFT relaxes the crystal into another form, with space group C2 and 16.65 Å³ per atom, which is 5 meV per atom lower, and which the energy above the hull doesn't count."]}, "run_times": {"this_property": ["r²SCAN DFPT Γ-point phonons, permittivity and Born charges with their ground state (8 atoms, 120 k-points, 294-point k-mesh for the density and further k-points of its own for the field's response): 76 s on 16 vCPUs (Intel Xeon).", "r²SCAN DFPT Γ-point phonons with their ground state (8 atoms, 432 k-points): 73 s on 16 vCPUs (Intel Xeon).", "r²SCAN single point with band energies, 6 runs (8 atoms, 72 k-points): from 5 s (bands at 1 k-point) to 45 s (bands at 197 k-points) on 4 vCPUs, summing to 96 s.", "Together these used 46 vCPU-minutes."]}}